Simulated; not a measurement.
{"material": "amorphous Sb₃₇Ge₃₀Se₃₃", "nominal_atomic_percent": {"Ge": 30.0, "Sb": 37.0, "Se": 33.0}, "how_its_cells_were_made": "A learned potential (a NEP) cooled 6 melts of about 100 atoms (starting temperature 1200 K) at 0.7 K/ps, under 0.3 GPa, and another, PET-MAD, annealed them. VASP, in r²SCAN+rVV10 without spin, then relaxed each glass's atoms and volume at 0 K. The melts were cooled under a load, which was chosen to bring six trial glasses near their measured densities. So fast a quench leaves more disorder than a real glass has, and the composition may really crystallise or unmix.", "cell": "Number 4 of 6. One cell's values scatter about the glass's.", "atoms_in_the_cell": {"Ge": 31, "Sb": 38, "Se": 34}, "structure": {"method": "A learned potential's quench, last relaxed in r²SCAN+rVV10 by our DFT code.", "cubic_cell_side_angstrom": 14.405, "positions_angstrom": {"Ge": [[1.3, 8.77, 8.14], [6.06, 12.54, 9.72], [1.62, 9.4, 11.83], [2.84, 8.14, 4.73], [7.05, 13.96, 4.27], [5.52, 9.63, 14.04], [6.28, 7.11, 14.02], [13.03, 7.94, 13.76], [9.29, 14.3, 0.39], [13.99, 10.46, 7.06], [14.2, 12.88, 6.7], [2.09, 1.65, 11.17], [6.51, 5.11, 12.47], [3.01, 5.92, 5.96], [12.82, 10.03, 10.56], [8.32, 1.23, 11.38], [4.3, 3.99, 12.12], [11.36, 2.62, 10.77], [7.92, 11.97, 11.23], [14.39, 0.11, 4.06], [3.89, 2.81, 4.62], [8.05, 2.04, 1.02], [11.78, 10.2, 8.18], [5.0, 8.29, 7.23], [4.87, 8.07, 3.26], [12.73, 7.54, 5.73], [6.24, 0.89, 2.34], [7.89, 3.06, 13.14], [9.79, 12.29, 1.85], [10.5, 4.53, 7.6], [14.38, 0.4, 8.25]], "Sb": [[11.72, 3.46, 1.2], [12.46, 0.17, 10.09], [10.47, 3.94, 13.03], [4.61, 11.95, 12.87], [7.55, 3.38, 6.42], [4.02, 0.51, 7.81], [1.85, 6.51, 14.33], [3.29, 3.35, 7.65], [14.04, 12.23, 11.68], [10.15, 6.38, 11.53], [6.96, 12.03, 7.27], [3.95, 10.95, 10.28], [2.01, 12.43, 13.93], [9.9, 12.21, 7.62], [2.36, 11.33, 2.2], [12.56, 11.96, 1.72], [5.61, 5.85, 1.92], [8.85, 7.67, 0.18], [14.19, 2.8, 6.99], [9.35, 3.58, 2.81], [7.69, 5.87, 10.2], [10.32, 0.69, 8.19], [4.36, 1.33, 12.59], [5.14, 12.07, 3.65], [9.0, 3.33, 9.48], [13.2, 9.87, 4.59], [7.79, 10.24, 1.12], [5.69, 8.62, 10.6], [13.27, 5.71, 2.26], [1.85, 0.82, 0.21], [11.45, 2.4, 6.18], [12.03, 6.14, 9.15], [8.37, 6.32, 2.69], [5.77, 0.74, 10.11], [2.31, 4.22, 10.32], [6.88, 9.77, 3.8], [11.69, 12.25, 13.37], [2.07, 13.9, 9.6]], "Se": [[3.06, 4.18, 14.21], [5.94, 13.04, 1.34], [10.07, 12.25, 10.3], [0.5, 2.36, 4.41], [1.66, 13.19, 5.14], [0.21, 1.44, 12.66], [9.33, 13.3, 4.0], [7.2, 0.25, 6.51], [13.2, 3.89, 9.88], [2.73, 4.84, 3.8], [11.87, 5.7, 4.46], [3.03, 7.33, 12.23], [11.94, 7.83, 1.46], [0.44, 9.38, 14.04], [10.86, 8.19, 7.14], [7.85, 9.77, 12.01], [6.25, 3.59, 4.18], [8.77, 5.69, 6.38], [3.92, 1.32, 2.58], [6.95, 9.16, 8.29], [7.65, 13.69, 13.02], [3.65, 9.25, 1.23], [11.44, 9.12, 12.39], [0.93, 8.9, 3.4], [3.61, 9.98, 6.18], [12.48, 13.61, 5.14], [11.33, 0.43, 13.67], [13.86, 14.32, 1.72], [0.18, 6.74, 7.02], [5.52, 6.64, 5.63], [0.01, 8.19, 10.37], [13.89, 5.79, 13.22], [3.83, 7.22, 8.97], [5.75, 3.98, 8.24]]}}, "density": {"method": "The volume that VASP's r²SCAN+rVV10 gave after the learned potential's quench.", "known_error": "It was about 4% under the measured density in 32 chalcogenide glasses and films.", "g_per_cm3": 5.31}, "thermal_conductivity": {"method": "Calculated by the harmonic theory of Allen and Feldman, in r²SCAN+rVV10 without spin, by our plane-wave PAW DFT code. That relaxed the cell's atoms again at its volume, to 0.003 eV/Å, and found its force constants by perturbation theory, at 300 eV and Γ. They were interpolated to 4×4×4 wavevectors. The long-ranged forces of the Born charges are left out in this cell, where the filled and empty levels at that k-point, which may be a defect's, lie within 0.5 eV, and the levels there are smeared by 0.05 eV. A mode's diffusivity sums its couplings to the others by the heat flux, and we gave that sum's delta function a Gaussian's standard deviation of 0.37 meV, which is four spacings of the lower half of the modes. The modes have Bose–Einstein statistics, and the structure is frozen at every temperature. Anharmonicity, the long free paths of sound waves, any electrons' heat and a film's interfaces are left out.", "known_error": "It usually reads low, and it failed its check on changes. For about 35 chalcogenide glasses and films at room temperature, it gave a median of about 0.75 of the measured value, and 0.6 to 1.15 for eight in ten. Most bulk selenides read about 0.7, as did Ge₂Sb₂Te₅, the best-measured film, while one laboratory's films and two Te-rich glasses mostly read high. It followed the changes among bulk Ge–Ga–Se glasses, but among like tellurides it did worse than assuming none. Other temperatures are unchecked, and many such glasses soften or crystallise below 600 K.", "cautions": ["Some of these results are doubtful; see the notes after them."], "at_300_k_w_per_m_k": 0.164, "along_x_y_and_z_at_300_k_w_per_m_k": [0.148, 0.178, 0.165], "by_temperature_w_per_m_k": {"100 K": 0.151, "150 K": 0.159, "200 K": 0.162, "250 K": 0.163, "300 K": 0.164, "400 K": 0.165, "500 K": 0.165, "600 K": 0.165}, "notes_on_the_results": {"cautions": ["In this cell, some interpolated modes away from Γ are imaginary, and are left out."]}}, "run_times": ["r²SCAN+rVV10 relaxation, perturbation theory and Allen–Feldman sums in our DFT code (103 atoms): 999 s on 16 vCPUs (AMD EPYC)."]}